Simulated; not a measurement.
{"material": "amorphous Si₉₁B₉ oxynitride with 68% N", "family": "silicate glasses and oxynitrides", "design": {"base": "Si", "second": "B", "second_percent": 9, "third": null, "third_percent": 0, "fourth": null, "fourth_percent": 0, "nitrogen": 68}, "nominal_atomic_percent": {"B": 3.66, "N": 40.35, "O": 18.99, "Si": 37.01}, "method": "One cell of this glass, which learned potentials quenched from the melt and DFT then relaxed. One cell's values scatter about the glass's. Springs kept the hot anions from pairing. So fast a quench leaves more disorder than a real glass has, and the composition may really crystallise or unmix. VASP then calculated the cells in r²SCAN+rVV10 at one k-point, without spin. A cell counts as relaxed if no force is over 0.15 eV/Å. A learned potential proposes how the ions follow a strain or a field, and directions in which it slides are pinned. That can leave one cell's modulus a fifth too high. The moduli are Voigt's averages, an upper bound. Neighbours are counted within 1.32 times the cation's usual distance to its three nearest anions, and their means are over the cations. The mean bond length averages each kind of bond's median. The formation energy is from the elements' crystals and molecules, whose runs had their own cutoff and k-meshes, with no correction. The electrons' responses are plain r²SCAN's. The spectrum is of independent electrons on a finer mesh, with the empty bands raised by HSE06's shift. Tauc's line is fitted where α is 30,000 to 200,000 per cm, and no gap is given where it ends well below the cells' lowest transitions. The index is at 633 nm, from ε∞ in a finite field, with that spectrum's dispersion.", "check_against_measurements": {"summary": "Against measurements on dense films and bulk glasses of oxides and oxynitrides, this method's mean error, and its root-mean-square error in a change, were: density 1% low and 5% (45 cases); Young's modulus 18% low and 21% (29 cases); index 1% high and 3% (34 cases); dielectric constant κ 3% low and 37% (76 cases); Tauc gap 13% low and 23% (31 cases, and 1 with no value). Over amorphous materials of all sorts, they were 1% high and 2% for 50 bond lengths, and 1% high and 13% for 53 coordination numbers. No formation energy or thermal conductivity was compared.", "properties": {"density": {"bar": "met", "least_change_taken_as_resolved": "12%"}, "Young's modulus": {"bar": "missed, with an error in a change of 21% (23% among films), against a bar of 11% and 64% for predicting no change", "least_change_taken_as_resolved": "26%"}, "refractive index": {"bar": "missed, with an error in a change of 4.1% among films, against a bar of 3.5% and 19% for predicting no change", "least_change_taken_as_resolved": "7%"}, "dielectric constant κ": {"bar": "missed, with an error in a change of 37% (45% among films), against a bar of 15% and 90% for predicting no change", "least_change_taken_as_resolved": "57%"}, "Tauc gap": {"bar": "missed, with an error in a change of 23%, against a bar of 9% and 39% for predicting no change", "least_change_taken_as_resolved": "26%"}, "mean bond length": {"bar": "missed, with an error in a change of 2.7% among films, against a bar of 2% and 22% for predicting no change", "least_change_taken_as_resolved": "4%"}, "mean coordination number": {"bar": "missed, with an error in a change of 13% (15% among films), against a bar of 10% and 69% for predicting no change", "least_change_taken_as_resolved": "17%"}}}, "atoms_in_the_cell": {"B": 4, "N": 42, "O": 19, "Si": 38}, "density_g_per_cm3": 2.665, "youngs_modulus_gpa": 172.788, "mean_coordination": 3.905, "mean_bond_length_angstrom": 1.695, "formation_energy_ev_per_atom": -1.513, "static_dielectric_constant": 6.329, "refractive_index": 1.826, "tauc_gap_ev": 4.59, "bulk_modulus_gpa": 111.284, "shear_modulus_gpa": 69.604, "electronic_dielectric_constant": 3.254, "hse06_gap_between_levels_at_gamma_ev": 3.578, "failures": [], "structure_from_the_learned_potential": {"cubic_cell_side_angstrom": 10.769, "positions_angstrom": {"B": [[6.272, 9.947, 10.384], [7.516, 1.129, 6.059], [6.303, 6.914, 1.919], [4.056, 9.88, 9.82]], "N": [[9.69, 6.483, 0.824], [1.583, 1.778, 5.36], [1.256, 4.357, 6.983], [1.593, 0.095, 10.062], [4.969, 10.379, 0.179], [10.419, 4.348, 9.332], [9.885, 6.195, 3.558], [8.694, 1.855, 1.273], [3.584, 6.064, 6.467], [4.969, 10.616, 3.318], [8.313, 8.65, 4.804], [6.265, 6.801, 8.276], [5.762, 2.277, 7.893], [8.118, 4.4, 2.185], [8.247, 0.941, 7.265], [3.082, 9.213, 1.803], [0.485, 8.39, 10.709], [3.227, 2.243, 7.188], [8.592, 7.369, 9.262], [7.362, 0.007, 9.917], [2.839, 6.504, 0.296], [4.751, 2.233, 4.976], [3.4, 8.617, 10.026], [4.046, 10.652, 8.571], [7.071, 6.684, 3.055], [2.063, 4.257, 9.586], [1.125, 7.499, 2.902], [0.789, 6.757, 8.978], [1.289, 6.911, 5.685], [7.705, 9.168, 7.392], [0.724, 2.076, 8.34], [5.888, 4.709, 6.509], [8.243, 3.961, 7.576], [8.329, 2.376, 9.424], [3.281, 8.368, 4.434], [6.881, 0.25, 5.197], [0.846, 2.34, 0.464], [3.465, 1.382, 1.47], [6.806, 6.464, 0.626], [3.727, 10.644, 5.792], [10.031, 10.403, 9.081], [6.284, 2.339, 0.71]], "O": [[8.058, 4.655, 4.849], [3.138, 8.457, 7.213], [4.125, 4.06, 0.664], [6.779, 2.157, 3.272], [3.688, 2.062, 9.936], [1.516, 10.441, 7.363], [1.619, 10.346, 3.628], [10.457, 10.765, 1.144], [5.662, 8.751, 5.467], [0.205, 1.826, 2.969], [9.675, 8.819, 2.5], [1.683, 4.928, 4.328], [10.086, 10.765, 4.501], [8.253, 6.477, 6.561], [6.302, 8.639, 10.124], [4.378, 5.227, 9.005], [5.047, 7.556, 1.806], [7.167, 2.49, 5.894], [8.017, 4.78, 10.239]], "Si": [[5.851, 1.139, 4.105], [0.736, 6.321, 4.143], [0.968, 5.127, 8.548], [6.883, 7.161, 9.879], [0.155, 10.017, 10.574], [4.487, 9.553, 4.672], [9.347, 9.442, 3.936], [4.284, 1.61, 8.393], [8.822, 3.973, 9.146], [7.797, 7.49, 7.72], [0.762, 3.158, 9.758], [3.111, 10.048, 7.264], [2.082, 5.352, 5.892], [2.167, 8.83, 3.19], [7.475, 2.85, 1.993], [3.323, 1.507, 5.614], [3.784, 7.887, 0.858], [5.61, 3.033, 6.276], [8.22, 5.583, 3.53], [1.544, 2.653, 6.947], [2.276, 1.346, 0.215], [3.386, 5.034, 10.312], [7.642, 1.535, 10.673], [2.865, 7.554, 5.899], [10.366, 1.59, 1.484], [10.12, 7.188, 10.049], [4.998, 5.767, 7.576], [8.373, 10.42, 8.426], [7.564, 2.388, 7.889], [1.934, 7.622, 10.014], [7.165, 9.371, 5.708], [8.2, 5.522, 0.887], [4.186, 10.552, 1.748], [0.721, 0.404, 8.561], [0.715, 0.83, 4.157], [10.268, 7.286, 2.257], [7.632, 4.975, 6.365], [4.594, 2.501, 0.607]]}}, "structure_relaxed_by_dft": {"cubic_cell_side_angstrom": 10.766, "positions_angstrom": {"B": [[6.265, 9.946, 10.365], [7.553, 1.121, 6.046], [6.304, 6.93, 1.927], [4.041, 9.877, 9.808]], "N": [[9.673, 6.498, 0.819], [1.584, 1.778, 5.366], [1.249, 4.358, 6.987], [1.603, 0.079, 10.064], [4.963, 10.373, 0.175], [10.41, 4.345, 9.326], [9.88, 6.187, 3.543], [8.694, 1.854, 1.266], [3.572, 6.047, 6.469], [4.975, 10.607, 3.319], [8.322, 8.624, 4.821], [6.257, 6.796, 8.268], [5.761, 2.278, 7.88], [8.114, 4.395, 2.179], [8.264, 0.943, 7.263], [3.075, 9.216, 1.796], [0.478, 8.379, 10.72], [3.23, 2.253, 7.185], [8.582, 7.362, 9.252], [7.357, 0.01, 9.902], [2.845, 6.503, 0.289], [4.761, 2.224, 4.969], [3.384, 8.621, 10.022], [4.05, 10.65, 8.559], [7.079, 6.693, 3.048], [2.052, 4.264, 9.601], [1.112, 7.515, 2.907], [0.79, 6.764, 8.968], [1.289, 6.906, 5.676], [7.698, 9.174, 7.39], [0.725, 2.061, 8.346], [5.879, 4.71, 6.504], [8.241, 3.98, 7.569], [8.322, 2.389, 9.417], [3.276, 8.367, 4.431], [6.913, 0.246, 5.18], [0.849, 2.332, 0.468], [3.464, 1.378, 1.476], [6.793, 6.471, 0.628], [3.729, 10.644, 5.789], [10.031, 10.384, 9.091], [6.283, 2.328, 0.714]], "O": [[8.046, 4.655, 4.84], [3.164, 8.444, 7.203], [4.127, 4.055, 0.667], [6.805, 2.141, 3.279], [3.69, 2.058, 9.931], [1.521, 10.417, 7.366], [1.642, 10.37, 3.614], [10.481, 0.002, 1.161], [5.667, 8.756, 5.474], [0.185, 1.832, 2.983], [9.65, 8.825, 2.495], [1.655, 4.917, 4.327], [10.102, 10.747, 4.513], [8.235, 6.486, 6.552], [6.293, 8.637, 10.11], [4.377, 5.22, 9.011], [5.038, 7.567, 1.81], [7.176, 2.488, 5.91], [8.003, 4.798, 10.231]], "Si": [[5.865, 1.129, 4.105], [0.727, 6.323, 4.133], [0.968, 5.13, 8.552], [6.866, 7.155, 9.876], [0.164, 10.011, 10.583], [4.487, 9.547, 4.674], [9.346, 9.428, 3.951], [4.288, 1.61, 8.389], [8.809, 3.988, 9.141], [7.786, 7.497, 7.717], [0.756, 3.153, 9.763], [3.118, 10.037, 7.256], [2.068, 5.346, 5.891], [2.17, 8.837, 3.185], [7.472, 2.845, 1.991], [3.328, 1.51, 5.611], [3.777, 7.889, 0.86], [5.607, 3.034, 6.266], [8.213, 5.585, 3.521], [1.539, 2.651, 6.955], [2.273, 1.332, 0.226], [3.381, 5.027, 10.319], [7.646, 1.534, 10.662], [2.869, 7.542, 5.891], [10.364, 1.598, 1.486], [10.112, 7.187, 10.039], [4.99, 5.762, 7.578], [8.378, 10.415, 8.426], [7.567, 2.393, 7.873], [1.926, 7.621, 10.015], [7.176, 9.372, 5.705], [8.187, 5.53, 0.893], [4.188, 10.543, 1.749], [0.726, 0.388, 8.565], [0.718, 0.837, 4.16], [10.257, 7.295, 2.248], [7.621, 4.981, 6.355], [4.59, 2.497, 0.617]]}}, "run_times": ["melt and quench on the learned potential PET-MAD-S 1.6 (with VASP's single points, to correct its pressure), 6 runs (101 to 103 atoms): 5,969 to 8,483 s each on 4 vCPUs (AMD EPYC).", "r²SCAN+rVV10 relaxation in VASP, 6 runs (101 to 103 atoms): 183 to 389 s each on 16 vCPUs (AMD EPYC, Intel Xeon).", "r²SCAN response to a field in VASP, 4 runs (101 to 103 atoms): 426 to 1,464 s each on 16 vCPUs (AMD EPYC, Intel Xeon).", "r²SCAN+rVV10 force constants in VASP, 4 runs (101 to 103 atoms): 377 to 600 s each on 16 vCPUs (AMD EPYC, Intel Xeon).", "r²SCAN+rVV10 elastic constants in VASP, 6 runs (101 to 103 atoms): 485 to 775 s each on 16 vCPUs (AMD EPYC, Intel Xeon).", "HSE06 levels in VASP, 4 runs (101 to 103 atoms): 76 to 105 s each on 16 vCPUs (Intel Xeon).", "r²SCAN optical spectrum in VASP, 4 runs (101 to 103 atoms): 302 to 453 s each on 16 vCPUs (AMD EPYC, Intel Xeon)."]}